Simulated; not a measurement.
{"formula": "SrNi2Fe(PO4)3", "space_group": "Imma", "property": "surface energy and band edges", "of": {"face": "(1 1 0)", "terminations": ["O, with Ni at 0.33 Å beneath it as cut", "Fe, with O at 0.62 Å beneath it as cut"]}, "method": {"name": "r²SCAN+U (U = 2.4 eV on Ni and 2.5 eV on Fe) on a slab", "program": "dft"}, "notes": ["The cut breaks 5.5 Fe–O (1.97 to 2.08 Å), 3.7 Ni–O (2.06 Å) and 3.7 Sr–O (2.67 Å) bonds per nm², for the two new faces together.", "The slab's two sides differ, so its energy and stress are their means, and any pair of numbers is in the order of the terminations.", "With a U, the d or f electrons at a face may have several states, and no other was sought.", "The slab is bare and stoichiometric. A learned potential (PET-OMat) chose its cut.", "The remaining notes are on the crystal's structure and ground state.", "In our tests on oxides, the gap in r²SCAN with a U missed measured ones by 0.5 eV on average, and was about as often too wide as too narrow.", "r²SCAN+U can choose the wrong magnetic order, or give one to a crystal that really has none."], "caution": "Some of these results are doubtful; see the notes after them.", "structure": {"cell": {"a": 10.401, "b": 13.163, "c": 6.519}, "sites": [["Sr", "4e", 0, 0.25, 0.4086], ["Ni", "8g", 0.25, 0.6335, 0.25], ["Fe", "4a", 0, 0, 0], ["P", "4e", 0, 0.25, 0.9135], ["P", "8g", 0.25, 0.0714, 0.25], ["O", "8h", 0, 0.1558, 0.0505], ["O", "8i", 0.118, 0.25, 0.7682], ["O", "16j", 0.1383, 0.0066, 0.7935], ["O", "16j", 0.2112, 0.1356, 0.4339]], "relaxed_in": "r²SCAN+U (U = 2.4 eV on Ni and 2.5 eV on Fe)", "starting_structure": "a calculated one from the Materials Project", "slab": {"atoms": 228, "thickness_A": 24.5, "surface_cell": {"a": 6.52, "b": 16.78, "gamma": 90.0}}}, "values": {"mean_surface_energy_J_per_m2": null, "ionisation_energy_eV": null, "electron_affinity_eV": null}, "ground_state": {"method": "r²SCAN+U", "program": "dft", "energy_above_hull_meV_per_atom": 0, "magnetic_order": "antiferromagnetic"}, "notes_on_the_results": {"notes": ["As cut, the slab has an electric field inside, from a polar cut or from charge that passes between its sides, and it wasn't relaxed. Another termination of this face needn't have one. Such a field tilts a slab's levels, and makes its energy depend on its thickness. So its figures are unreliable, and none is given as a value."], "on_the_method": {"known_error": "None applies, since it gives no value."}}, "run_times": {"this_property": ["The learned potential PET-OMat, first guess at the structure, which DFT may not use (76 atoms): 17 s on 4 vCPUs (AMD EPYC).", "The learned potential PET-OMat, screening and relaxations of candidate slabs, 6 runs: from 10 s (at most 96 atoms) to 11 min (at most 200 atoms, 1 face) on 16 vCPUs, summing to 31 min.", "r²SCAN+U relaxation in a fixed cell, 5 runs (spin-polarised, cell with vacuum): from 1.8 min (76 atoms, 6 k-points, 5 steps) to 30 min (152 atoms, 12 k-points, 5 steps) on 16 vCPUs (Intel Xeon), summing to 62 min.", "r²SCAN+U relaxation in a fixed cell, 2 runs (228 atoms, spin-polarised, cell with vacuum): 22 min (12 k-points, 6 steps) and 25 min (8 k-points, 5 steps) on 32 vCPUs (Intel Xeon).", "r²SCAN+U single point, 15 runs (spin-polarised): from 42 s (76 atoms, 4 k-points, cell with vacuum) to 28 min (228 atoms, 4 k-points, cell with vacuum) on 16 vCPUs, summing to 2.0 h.", "r²SCAN+U single point, 4 runs (228 atoms, spin-polarised, cell with vacuum): from 16 min (8 k-points) to 2.2 h (36 k-points) on 32 vCPUs (Intel Xeon), summing to 4.1 h.", "r²SCAN+U single point with band energies, 3 runs (spin-polarised): from 42 s (76 atoms, 8 k-points, bands at 1 k-point) to 47 min (228 atoms, 10 k-points, bands at 17 k-points, cell with vacuum) on 16 vCPUs (Intel Xeon), summing to 62 min.", "HSE06 single point with band energies (76 atoms, 4 k-points, bands at 3 k-points, spin-polarised): 76 s on 32 vCPUs (AMD EPYC).", "HSE06 single point (76 atoms, 4 k-points, spin-polarised, cell with vacuum): 4.0 min on 16 vCPUs (AMD EPYC).", "HSE06 single point, 2 runs (152 atoms, spin-polarised, cell with vacuum): 24 min (3 k-points) and 30 min (4 k-points) on 32 vCPUs (Intel Xeon).", "Together these used 260 vCPU-hours.", "These runs were for 5 cuts of its faces together."]}}